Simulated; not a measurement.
{"formula": "NiAl3", "space_group": "Pnma", "property": "vacancy", "of": {"defect": "Ni vacancy", "charge": 0}, "method": {"name": "r²SCAN supercell, relaxed in a fixed cell", "program": "dft", "known_error": "In 25 pure metals the vacancy's energy was 0.3 eV from the measured one on average and up to 1.1 eV off; no alloy or metallic compound was checked, and of magnetic compounds only two oxides, whose O vacancies were 0.3 and 0.9 eV too high."}, "notes": ["It is in a supercell of 64 atoms that repeats every 9.8 Å.", "In the compound the chemical potential of Ni is at most its element's, and wherever it is lower, the vacancy costs less by as much."], "values": {"formation_energy_with_its_atom_put_in_its_element_eV": 2.33, "the_same_with_no_atom_moved_eV": 2.51, "element_as": "ferromagnetic fcc Ni (space group Fm-3m)", "change_of_net_moment_muB": 0.0}, "structure": {"cell": {"a": 6.587, "b": 7.306, "c": 4.761}, "sites": [["Ni", "4c", 0.1297, 0.25, 0.0559], ["Al", "4c", 0.4902, 0.25, 0.9159], ["Al", "8d", 0.1707, 0.5568, 0.8657]], "relaxed_in": "r²SCAN", "starting_structure": "a calculated one from the Materials Project"}, "ground_state": {"method": "r²SCAN", "program": "dft", "energy_above_hull_meV_per_atom": 0, "magnetic_order": "none"}, "notes_on_the_results": {"notes": ["Relaxing moves the nearest atoms: 9 Al by between 0.10 Å inwards and 0.10 Å outwards.", "A learned potential (PET-OMat) gave DFT its first guess, and found no other low minimum by pushing the atoms around this vacancy."]}, "run_times": {"this_property": ["The learned potential PET-OMat, relaxations of a supercell with a vacancy (63 atoms, 1 defect position): 31 s on 16 vCPUs (AMD EPYC).", "r²SCAN relaxation in a fixed cell, 2 runs (16 k-points, 4 steps): 2.1 min (64 atoms) and 2.4 min (63 atoms) on 16 vCPUs.", "r²SCAN single point, 5 runs: from 21 s (16 atoms, 756 k-points) to 2.4 min (63 atoms, 189 k-points) on 16 vCPUs (AMD EPYC), summing to 6.0 min.", "r²SCAN single point (16 atoms, 64 k-points): 6 s on 4 vCPUs (AMD EPYC).", "Together these used 3.0 vCPU-hours.", "Its runs, timed or not, include those on the perfect crystal, but not any shared ones behind its element's energy."]}}